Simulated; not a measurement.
{"title": "F₂ breaking the Ge–Si back bond of (*Ge)(*Si)(*SiH)GeH, on Si₀.₅Ge₀.₅(100)-(2×1), with one H on each dimer atom, at site 5", "sort": "cleavage of a back bond", "process": "chemical etching, by neutral molecules or atoms in a vacuum, with no ions, light or solvent", "equation": "(*Ge)(*Si)(*SiH)GeH + F₂(g) → (*Ge)(*SiH)GeHF + *SiF", "notation": "A star marks an atom that is bound to the rest of the solid, a dot a dangling bond, and (g) one molecule or atom in the gas.", "surface": "Si₀.₅Ge₀.₅(100)-(2×1), with one H on each dimer atom.", "molecules": ["F₂, fluorine"], "series": [{"series": "A molecule breaks one of a surface atom's bonds (the proton's relay: none; the surface: Si₀.₅Ge₀.₅(100)-(2×1), with one H on each dimer atom; the site: 5; the bond: to *Si (a back bond); the atom's end groups: H; the atom's bonds to the solid: 3)", "what_changes": "the etchant", "here": "F₂"}, {"series": "A molecule breaks one of a surface atom's bonds (the etchant: F₂; the proton's relay: none; the surface: Si₀.₅Ge₀.₅(100)-(2×1), with one H on each dimer atom; the site: 5; the atom's end groups: H; the atom's bonds to the solid: 3; the kind of bond: one to the solid)", "what_changes": "the bond", "here": "to *Si (a back bond)"}, {"series": "A molecule breaks one of a surface atom's bonds (the etchant: F₂; the proton's relay: none; the atom's end groups: H; the atom's bonds to the solid: 3; the kind of bond: one to the solid)", "what_changes": "the surface and its site, and where an atom has unlike bonds the one that breaks", "here": "Si₀.₅Ge₀.₅(100)-(2×1), with one H on each dimer atom; site 5; (*Ge)(*Si)(*SiH)GeH; bond to *Si (a back bond)"}], "method": {"slab": "The slab was cut from the bulk crystal, with 7 atomic layers and an H-capped back. The lowest 2 layers and their H are held. For this record DFT relaxed all but the 32 held atoms of the slab's 80 (Ge₂₈Si₂₈H₂₄), in a periodic cell of 11.07 by 11.07 Å at 90° (1.22 nm²) that is 25 Å high. The cell's sides and the held atoms' places were set beforehand, with our DFT code, another plane-wave PAW code.", "dft": "Plane-wave PAW DFT in VASP 6.6.1, with a cutoff of 500 eV, a 2×2 mesh of k-points shifted from Γ by 0.5 and 0.5 of a step, Gaussian smearing of 0.01 eV and a dipole correction. Each gas is one molecule in a box, at the same cutoff. The PAW datasets are VASP's F_GW_new, Ge_GW, Ge_d, H_GW and Si, whose projectors are applied in real space on slabs. Of an element's two, the one with the d shell as valence is for its atoms in the bonds that the search named, those that leave, those bound to N, O or F before the step, and a gas's. Structures were converged on r²SCAN+rVV10's own forces, to 0.03 eV/Å unless a doubt says otherwise, by our optimiser, in which a learned potential only chooses the next point. Each energy is then a single point from a fresh start, with its total moment held at a whole number. Where a closed shell on a slab had orbitals that polarise easily, or a narrow gap, a start with opposed moments was tried too, and a triplet if that won, if the gap was narrow or, in r²SCAN+rVV10, if one atom had filled and empty levels close together. A molecule with a small gap was tried at other total moments. Other methods began from r²SCAN+rVV10's moments, and on a slab kept an open shell's total. The lowest state is given, and that search can miss a lower one. The values in HSE06-D3(BJ), rev-vdW-DF2 and RPBE are such single points on r²SCAN+rVV10's structures, and not those methods' own minima or saddles. RPBE has no dispersion term, so can put a state that dispersion binds, as it does a large adsorbed molecule, far too high. Short launches in RPBE start each run, seed its spins, and print the charges of r²SCAN+rVV10's orbitals, which they then hold still. Their energies and forces, of which VASP can warn, aren't used. HSE06's exact exchange is on VASP's coarser grid (PRECFOCK = Fast), which by an estimate puts about 1% of such cases off by 0.02 to 0.05 eV, or over 10% of a small value.", "search": "Paths were searched with the potential PET-MAD (PET-MAD-S 1.6, learned from r²SCAN without spin), with D3(BJ) added. From 1 choice of reacting atoms it relaxed 80 poses with the bonds half made, tried to climb from 16 of them to saddles, and drove the bonds from 26 other starts, and found 0 paths. A path, or another reaction altogether, may exist. Beside those counts, a second search from 40 new starts, with another learned potential, offered DFT no further path. Paths that begin after some other reaction were refused. That was so for 8 of the first search's tries, so another reaction may come first. Products with no other broken bond were also sought from every side of the bond. A further try sought open lines along which to lead the etchant to the bond, but none looked promising in PET-MAD, so DFT followed none.", "zero_point_terms": "They are harmonic, from the vibrations of 12 atoms at and around the reacting bonds, with all the others held. DFT's are from central differences of 0.03 Å, which soften the turning of an X–H, so that a free H₂'s or HF's reads up to about 200i cm⁻¹. "}, "known_errors": ["Where 17 saddles from the same search were set against experiments, mostly for small molecules on silicon and metals, r²SCAN+rVV10's energy from the gas was off by 0.38 eV on average (70% of their mean size), and too low in 16. Against seven measured activation energies of eliminations from silanes, halodisilanes and germanes in the gas, r²SCAN+rVV10 with zero-point terms was off by 0.18 eV on average (8%), and missed our mark on the changes between like reactions (0.28 eV off, or about 100% of their mean size). On those molecules ωB97M-V (7%) and CCSD(T) (5%) met our marks. The highest step of one atom's removal didn't predict the measured activation energies of eight whole etches of Si and SiO₂, and missed our mark. Three of those, all by halogens or their atoms, had a stage for which no path to a stable product was found, and the other five were off by 0.8 eV on average (about 80%). These checks, and any counts of repeated searches, are from calculations in our DFT code, another code. The quickest 26 of 28 steps that were searched afresh in both codes had the same sort of outcome, though in one a search found only a part of the path. Their r²SCAN+rVV10 barriers and other energies differed by a mean 0.018 eV (under 2%), and by at most 0.05 eV but for two reaction energies (0.13 and 0.28 eV), whose searches probably found different products. The other 2 weren't compared.", "In a random 44 steps with a whole barrier, a harder search from another seed moved that by a mean 0.04 eV (3%), and lowered no highest saddle by over 0.05 eV, but in two it found only a barrier 0.3 or 0.5 eV (5 or 48%) higher. Of eight with a partial or stray path, it lowered one by 1.05 eV (75% of those barriers' mean). Of 11 with no barrier, it gave a saddle in one. ", "Energies are electronic ones, extrapolated to no smearing, with no zero-point, thermal or entropy terms and no spin–orbit coupling. They hold for this slab and coverage, and the slab's size wasn't varied for this case."], "doubts": ["In this step both of the molecule's halves form new bonds. A step in which one atom is taken and the rest escapes as a radical wasn't searched, and may be easier.", "The alloy is one random arrangement, with each layer half Ge and every dimer Si–Ge, whereas Ge gathers at a real face."], "reacting_bonds": {"mechanism_searched": "The reacting Ge atom gains F, and the Si atom from which it parts gains F.", "where_the_product's_search_began": "directly", "bonds_to_form": ["Ge54–F81", "Si43–F82"], "bonds_to_break": ["F81–F82", "Ge54–Si43"]}, "outcome": "No path for this step was found, so the barrier is unknown. The search ended thus: “The search with the potential found no path.” The product is the lowest that a separate search with the potential found, relaxed by DFT.", "values": [{"quantity": "barrier", "definition": "No path was found.", "eV": null}, {"quantity": "reaction energy", "definition": "The energy of the surface after the step less that of the reactants apart. It's negative where the step releases energy.", "eV": {"r²SCAN+rVV10": -6.18, "HSE06-D3(BJ)": -5.93, "rev-vdW-DF2": -5.92, "RPBE": -5.42}, "agreement": "The slab's 3 methods with dispersion agree on the sign, and span 0.26 eV, or 4% of r²SCAN+rVV10's value. RPBE, without dispersion, has the same sign as r²SCAN+rVV10.", "zero_point_term_to_add_eV": {"r²SCAN+rVV10": 0.06}}], "states": {"about": "All of these are r²SCAN+rVV10's, unless a key names another method. An atom's number is its place in the cell, and a bonded neighbour is any atom within about 1.3 times the sum of the covalent radii, which at a saddle can be a mere contact. Energies count from the surface before the step, with any arriving gas far away. Stiff vibrations are the harmonic ones above 1300 cm⁻¹, of the atoms around the reacting bonds alone. A slab's gap and edges are those of the whole thin slab at its k-points, surface states and underside included, so they aren't the material's own. Those points omit Γ, so they can overstate even the slab's gap, and serve only to compare states. Where a molecule has no bound empty level, its LUMO is a state of its box. The dipole is the whole cell's, and is positive where its positive end is on top. Bader's charges are left out where their basins were doubtful, and on a slab with covalent bonds between like atoms, where their signs can mislead. Hirshfeld's are on another scale, and are usually several times smaller. ", "in_order": [{"state": "the surface before the step", "is": "a minimum", "lengths_Å": {"Ge54–Si43": 2.4}, "stiff_vibrations_per_cm": [2058, 2154, 2158], "bonded_neighbours_Å": {"Si43": "Si51 2.34, Si35 2.36, Si34 2.39, Ge54 2.40", "Ge54": "H78 1.54, Si43 2.40, Si55 2.46, Ge46 2.44"}, "hirshfeld_charges_e": {"Si43": 0.0, "Ge54": 0.06}, "gap_eV": {"r²SCAN+rVV10": 1.68, "HSE06-D3(BJ)": 2.07}, "band_edges_from_the_vacuum_eV": {"r²SCAN+rVV10": {"highest_filled": -5.06, "lowest_empty": -3.38}, "HSE06-D3(BJ)": {"highest_filled": -5.26, "lowest_empty": -3.19}}, "dipole_e_Å": 0.01}, {"state": "the arriving gas", "is": "a molecule of F₂", "lengths_Å": {"F81–F82": 1.4}, "bonded_neighbours_Å": {"F81": "F82 1.40", "F82": "F81 1.40"}, "hirshfeld_charges_e": {"F81": 0.0, "F82": 0.0}, "homo_lumo_gap_eV": {"r²SCAN+rVV10": 4.66, "HSE06-D3(BJ)": 7.13}}, {"state": "the surface after the step", "is": "a minimum", "energy_eV": -6.18, "lengths_Å": {"Ge54–F81": 1.76, "Si43–F82": 1.63, "F81–F82": 2.55, "Ge54–Si43": 3.86}, "stiff_vibrations_per_cm": [2021, 2151, 2182], "bonded_neighbours_Å": {"Si43": "F82 1.63, Si34 2.34, Si51 2.34, Si35 2.38", "Ge54": "H78 1.55, F81 1.76, Si55 2.42, Ge46 2.53", "F81": "Ge54 1.76", "F82": "Si43 1.63"}, "hirshfeld_charges_e": {"Si43": 0.16, "Ge54": 0.25, "F81": -0.25, "F82": -0.17}, "gap_eV": {"r²SCAN+rVV10": 1.75, "HSE06-D3(BJ)": 2.14}, "band_edges_from_the_vacuum_eV": {"r²SCAN+rVV10": {"highest_filled": -5.46, "lowest_empty": -3.71}, "HSE06-D3(BJ)": {"highest_filled": -5.67, "lowest_empty": -3.53}}, "dipole_e_Å": -0.23}]}, "structures": {"about": "Positions in Å of the reacting groups and the atoms that hold them, with the vacuum along +z. The minima and saddles are r²SCAN+rVV10's. The slab is periodic in its plane, so two bonded atoms may be printed a cell apart.", "the surface before the step": "Si34 5.54 8.31 12.65; Si35 2.77 11.06 12.37; Si43 4.08 9.78 13.85; Ge46 1.29 6.99 13.94; Si51 4.99 11.52 15.12; Ge54 2.27 8.88 15.13; Si55 0.51 10.59 15.08; H78 2.67 8.54 16.58", "the surface after the step": "Si34 5.66 8.32 12.51; Si35 2.75 10.99 12.42; Si43 4.29 9.76 13.74; Ge46 1.20 7.04 14.12; Si51 5.01 11.50 15.14; Ge54 1.29 8.78 15.95; Si55 0.19 10.79 15.16; H78 0.37 8.19 17.06; F81 2.71 9.19 16.92; F82 3.60 8.58 14.62"}, "run_times": ["search for the step's paths with the learned potential PET-MAD and D3(BJ), 2 runs (82 atoms): 325 to 6,993 s each on 16 vCPUs (AMD EPYC, Intel Xeon).", "starts for a second search with the learned potential PET-MAD and D3(BJ), 2 runs (82 atoms): 253 to 306 s each on 8 vCPUs (AMD EPYC).", "searches for saddles and their ends with a learned potential, and not DFT, 2 runs (82 atoms): 187 to 241 s each on one shared H100.", "search for the lowest product with the learned potential PET-MAD and D3(BJ) (82 atoms): 195 s on 16 vCPUs (AMD EPYC).", "r²SCAN+rVV10 relaxation in VASP, with the learned potential PET-MAD choosing the steps, 3 runs (80 to 82 atoms): 278 to 470 s each on 32 vCPUs (AMD EPYC, Intel Xeon).", "r²SCAN+rVV10 single point in VASP, after a rough start in RPBE, 7 runs (80 to 82 atoms): 232 to 21,656 s each on 32 vCPUs (AMD EPYC, Intel Xeon).", "r²SCAN+rVV10 relaxation of a molecule in VASP, with the learned potential PET-MAD choosing the steps (2 atoms): 123 s on 8 vCPUs (AMD EPYC).", "r²SCAN+rVV10 single point of a molecule in VASP, after a rough start in RPBE (2 atoms): 95 s on 8 vCPUs (AMD EPYC).", "rev-vdW-DF2 single point of a molecule in VASP, after a rough start in RPBE (2 atoms): 82 s on 8 vCPUs (AMD EPYC).", "RPBE single point of a molecule in VASP, after a rough start in RPBE (2 atoms): 48 s on 8 vCPUs (AMD EPYC).", "HSE06-D3(BJ) single point of a molecule in VASP, after a rough start in RPBE (2 atoms): 30 s on 8 vCPUs (AMD EPYC).", "rev-vdW-DF2 single point in VASP, after a rough start in RPBE, 2 runs (80 to 82 atoms): 304 to 389 s each on 16 vCPUs (AMD EPYC, Intel Xeon).", "RPBE single point in VASP, after a rough start in RPBE, 2 runs (80 to 82 atoms): 142 to 160 s each on 16 vCPUs (AMD EPYC, Intel Xeon).", "HSE06-D3(BJ) single point in VASP, after a rough start in RPBE, 3 runs (80 to 82 atoms): 543 to 1,396 s each on 32 vCPUs (AMD EPYC).", "r²SCAN+rVV10 force constants by finite differences in VASP, 3 runs (80 to 82 atoms): 3,546 to 6,562 s each on 32 vCPUs (AMD EPYC).", "r²SCAN+rVV10 force constants by finite differences in VASP (2 atoms): 323 s on 8 vCPUs (AMD EPYC).", "r²SCAN+rVV10 search for saddles and their ends in VASP, with the learned potential PET-MAD choosing the steps, 2 runs (82 atoms): 18,520 to 28,983 s each on 32 vCPUs (AMD EPYC).", "rev-vdW-DF2 single point in VASP, after a rough start in RPBE (82 atoms): 250 s on 32 vCPUs (AMD EPYC).", "RPBE single point in VASP, after a rough start in RPBE (82 atoms): 269 s on 32 vCPUs (AMD EPYC).", "search for open lines to the bond with the learned potential PET-MAD and D3(BJ) (82 atoms): 328 s on 16 vCPUs (Intel Xeon).", "search for an intact product with the learned potential PET-MAD and D3(BJ) (82 atoms): 210 s on 16 vCPUs (AMD EPYC)."]}